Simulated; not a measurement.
{"formula": "CuFeTeO6", "space_group": "P4_2nm", "property": "band gap", "method": {"name": "HSE06, without phonons or spin–orbit coupling, but for the values that name the coupling", "program": "dft", "known_error": "In our tests on 44 magnetic insulators of 3d metals, HSE06 missed the measured gap, mostly an edge of absorption, by 0.7 eV on average, and was usually too wide."}, "notes": ["The least direct gap is taken within one spin.", "HSE06 can hold up moments and open a false gap in a compound that is really a metal, as many with one d electron or a mixed valence are.", "That is with the moments along c, and is only an estimate, since a magnet's band edges may be other states in the two methods.", "The remaining notes are on the crystal's structure and ground state.", "r²SCAN binds monovalent Cu in oxides too weakly against divalent Cu and the metal, by about 0.1 eV for each Cu atom in our test against measurement. So it makes Cu₂O unstable against CuO and Cu, though the real one is stable.", "r²SCAN+U can choose the wrong magnetic order, or give one to a crystal that really has none."], "values": {"band_gap_eV": 1.63, "gap_type": "indirect", "valence_top_at": "X", "conduction_bottom_at": "A", "least_direct_gap_eV": 1.7, "least_direct_gap_at": "A", "band_gap_with_spin_orbit_eV": 1.63, "sizes_of_the_largest_moments_within_atomic_spheres_μB": {"Fe": 4.01, "Cu": 1.11}}, "structure": {"cell": {"a": 4.572, "c": 9.062}, "sites": [["Cu", "2a", 0, 0, 0], ["Fe", "2a", 0, 0, 0.3312], ["Te", "2a", 0, 0, 0.666], ["O", "4c", 0.1938, 0.1938, 0.5034], ["O", "4c", 0.1919, 0.1919, 0.8294], ["O", "4c", 0.2005, 0.2005, 0.1662]], "relaxed_in": "r²SCAN+U (U = 2.5 eV on Fe)", "starting_structure": "a calculated one from the Alexandria database"}, "ground_state": {"method": "r²SCAN+U", "program": "dft", "energy_above_hull_meV_per_atom": 2, "band_gap_eV": 0.53, "band_gap_with_spin_orbit_eV": 0.53, "magnetic_order": "ferrimagnetic"}, "notes_on_the_results": {"notes": ["Both edges belong to the majority spin.", "Spin–orbit coupling doesn't change the gap in r²SCAN+U on this structure, and so is taken not to change HSE06's."]}, "run_times": {"this_property": ["HSE06 single point with band energies, 2 runs (18 atoms, 75 k-points, spin-polarised): 68 s (bands at 1 k-point) and 86 s (bands at 6 k-points) on 16 vCPUs (AMD EPYC)."]}}